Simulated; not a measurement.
{"formula": "Ca2Sn3O8", "space_group": "C2/m", "property": "quasiparticle band gap", "method": {"name": "G₀W₀ from r²SCAN, without phonons or spin–orbit coupling, but for the values that name the coupling", "program": "dft", "known_error": "In our tests on 25 oxides such as SnO₂, CaO and LaAlO₃, G₀W₀ from r²SCAN missed 12 measured band gaps by 0.4 eV on average, either way, and lay 0.3 above 13 edges of absorption."}, "notes": ["For the gap with spin–orbit coupling, each band edge is moved as the coupling moves it in r²SCAN.", "Excitons absorb light below this gap: by some tens of meV in a covalent semiconductor, by up to several tenths of an eV in an oxide, and by 1 to 4 eV where molecular ions or separate groups, such as NO₂⁻ or VO₄³⁻, hold them.", "The DFT code gives the quasiparticle levels, and our own scripts extrapolate them in plane waves and k-points and interpolate them onto a denser mesh of k-points.", "Coordinates of k are in the reciprocal axes of the conventional cell."], "structure": {"cell": {"a": 11.362, "b": 6.349, "c": 5.335, "beta": 110.6}, "sites": [["Ca", "4i", 0.2803, 0, 0.8453], ["Sn", "2a", 0, 0, 0], ["Sn", "4h", 0, 0.2619, 0.5], ["O", "4i", 0.1013, 0, 0.4136], ["O", "4i", 0.392, 0, 0.5585], ["O", "8j", 0.1089, 0.2206, 0.8972]], "relaxed_in": "r²SCAN", "starting_structure": "a calculated one from the Materials Project"}, "values": {"band_gap_eV": 4.98, "gap_type": "indirect", "valence_top_at": "near k = (0.05, 0.53, 0.19)", "conduction_bottom_at": "Γ", "least_direct_gap_eV": 5.28, "least_direct_gap_at": "Γ", "numerical_error_eV": 0.08, "quasiparticle_weight_at_valence_top": 0.77, "quasiparticle_weight_at_conduction_bottom": 0.84, "gap_between_the_same_states_in_r²SCAN_eV": 3.28, "gap_between_the_same_states_with_bare_exchange_eV": 12.4, "band_gap_with_spin_orbit_eV": 4.98, "least_direct_gap_with_spin_orbit_eV": 5.28}, "ground_state": {"method": "r²SCAN", "program": "dft", "energy_above_hull_meV_per_atom": 17, "band_gap_eV": 3.28, "band_gap_with_spin_orbit_eV": 3.28, "magnetic_order": "none"}, "notes_on_the_results": {"notes": ["On 30 k-points, with the screening and the empty bands cut off at 100 eV, G₀W₀'s gap is an unconverged 4.63 eV. Extrapolating the mesh, from 16 and 30 points, changes that by −0.02 eV. Extrapolating the basis, by runs with harder PAW files and cutoffs of up to 260 eV on a coarser mesh, and by a remainder that is fitted to higher cutoffs in small cells, changes it by +0.38 eV. An edge lies between the mesh's points, where the correction is interpolated. The numerical error is about ±0.08 eV, mostly from the basis.", "Spin–orbit coupling changes r²SCAN's gap by under 0.02 eV."]}, "run_times": {"this_property": ["G₀W₀@r²SCAN quasiparticle energies with their ground state, 4 runs (13 atoms): from 9 s (4 k-points, 464 bands, 100 eV screening cutoff) to 24 s (4 k-points, 934 bands, 165 eV screening cutoff) on 4 vCPUs (AMD EPYC), summing to 69 s.", "G₀W₀@r²SCAN quasiparticle energies with their ground state, 2 runs (13 atoms): 8 s (30 k-points, 464 bands, 100 eV screening cutoff) and 14 s (4 k-points, 1,782 bands, 260 eV screening cutoff) on 16 vCPUs (AMD EPYC).", "r²SCAN single point with band energies (13 atoms, 60 k-points, bands at 9 k-points): 3 s on 16 vCPUs (AMD EPYC).", "r²SCAN single point with band energies (13 atoms, 60 k-points, bands at 2 k-points): 4 s on 4 vCPUs (AMD EPYC 9R45).", "r²SCAN+SOC single point with band energies (13 atoms, 60 k-points, with a search for the band edges over many further k-points): 3 s on one H100 GPU.", "Together these used 12 vCPU-minutes and 3 s of an H100."]}}